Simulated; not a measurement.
{"formula": "LaSb3Te6", "space_group": "P2_1/m", "property": "self-trapping of a carrier as a small polaron", "of": {"carrier": "electron"}, "method": {"name": "r²SCAN+rVV10 supercell at one k-point, searched from several distortions in PBEsol, with the carrier's self-interaction avoided by taking its energy from an orbital of the distorted, neutral cell and its forces from a run with a twentieth of it", "program": "VASP 6.6.1, with our DFT code for the permittivities", "known_error": "In 34 cases in oxides and halides, of which only three were free holes, it agreed with measurement on whether a carrier traps itself."}, "notes": ["A starting distortion around a single atom was calculated for Sb and La, and for no other element.", "Only a few of the crystal's bonds and sites were distorted, so a trap elsewhere isn't ruled out.", "The values leave out spin–orbit coupling.", "The remaining notes are on the crystal's structure and ground state.", "Without spin–orbit coupling, a narrow gap in r²SCAN+rVV10 of a compound of Sb, Te, Hg or Tl can be too wide as well as too narrow.", "With spin–orbit coupling a gap in r²SCAN+rVV10 is usually too narrow, so it needn't be nearer the real one than the gap without."], "caution": "The crystal's structure or ground state is in some doubt; see the notes after the results.", "structure": {"cell": {"a": 13.04, "b": 4.298, "c": 13.028, "beta": 109.71}, "sites": [["La", "2e", 0.1941, 0.25, 0.0425], ["Sb", "2e", 0.3466, 0.25, 0.4537], ["Sb", "2e", 0.6073, 0.25, 0.1432], ["Sb", "2e", 0.9508, 0.25, 0.6917], ["Te", "2e", 0.1286, 0.25, 0.476], ["Te", "2e", 0.2346, 0.25, 0.798], ["Te", "2e", 0.5659, 0.25, 0.3867], ["Te", "2e", 0.6013, 0.25, 0.9208], ["Te", "2e", 0.756, 0.25, 0.7456], ["Te", "2e", 0.9743, 0.25, 0.1141]], "relaxed_in": "r²SCAN+rVV10", "starting_structure": "a guess, made by putting other elements into a known structure and scaling its cell"}, "values": {"trapping_energy_eV": 0.0}, "ground_state": {"method": "r²SCAN+rVV10", "program": "our DFT code", "energy_above_hull_meV_per_atom": 33, "magnetic_order": "none"}, "notes_on_the_results": {"notes": ["The supercell has 60 atoms, and its images lie 12.9 Å apart. In that cell, at one mean-value k-point, away from Γ, VASP relaxed six starting distortions with PBEsol, in which none bound the electron, and then the likeliest of them with r²SCAN+rVV10. In r²SCAN+rVV10, at that k-point, the undistorted cell's lowest empty orbital is 56% on Sb, 33% on Te and 11% on La, counting only what lies within spheres about the atoms, which would miss much of it if it is s-like.", "No self-trapped electron was found. From the likeliest starting structure it spread too far to count as localised in both functionals, even when the forces that it exerts on the atoms were artificially increased. So the trapping energy is given as 0. A large polaron, wider than the cell, isn't ruled out.", "The remaining notes are on the crystal's structure and ground state.", "The ground state's band edges weren't searched for again with spin–orbit coupling, so its gap with that may be too wide."]}, "run_times": {"this_property": ["Our DFT code, r²SCAN single point (20 atoms, 18 k-points): 24 s on 4 vCPUs (AMD EPYC).", "Our DFT code, r²SCAN single point (20 atoms, 56 k-points): 14 s on 16 vCPUs (AMD EPYC).", "Our DFT code, r²SCAN single point with band energies, 4 runs (20 atoms, 40 k-points): from 21 s (bands at 26 k-points) to 44 s (bands at 86 k-points) on 16 vCPUs (AMD EPYC), summing to 1.9 min.", "Our DFT code, r²SCAN DFPT Γ-point phonons, permittivity and Born charges with their ground state (20 atoms, 56 k-points, 312-point k-mesh for the density and further k-points of its own for the field's response): 5.5 min on 32 vCPUs (AMD EPYC)."]}}